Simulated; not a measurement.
{"formula": "KUSe2Cl", "space_group": "P2_1/m", "property": "magnetic ground state among collinear orders", "method": {"name": "r²SCAN+rVV10", "program": "dft", "known_error": "On compounds of Ce, Yb and the actinides in our tests, it told rightly whether a magnet has a net moment or is an antiferromagnet in 29 of 41, and gave moments to 30 of 43 that have no magnetic order. Its competing phases and elements may have used any of our builds. Put on one zero, their energies agreed within 0.13 meV per atom in nine of ten, but about one magnetic run in fifty ended in another state."}, "notes": ["The moments are spins alone, and a site's is that within a sphere whose radius is about 0.4 of its atom's shortest bond.", "A label such as Se1 counts that element's sites, in the structure's order.", "The values with spin–orbit coupling rest on a further run, with no atom moved and the spins started along c. All the others leave it out. A small change in an actinide's spin doesn't show that the coupling matters little.", "The polarisation is averaged over about 0.1 eV.", "A partly filled 5f shell has several states in r²SCAN, and a calculation can end in one that is up to 0.1 eV per atom above the lowest, with another gap and another ranking of the magnetic orders.", "The moments on uranium are the spins alone, without the orbital moment, which opposes the spin and is usually as large or larger. The real moments on uranium, and their order, may be quite different, or they may vanish.", "The ground state's two gaps alone don't show whether spin–orbit coupling has inverted the bands.", "r²SCAN+rVV10 can give a metal moments that are too large, or that the real one lacks, and can choose the wrong order."], "caution": "Some of these results are doubtful; see the notes after them.", "values": {"magnetic_order": "ferromagnetic", "kind_of_order_is_decided_in_this_method": false, "net_moment_μB_per_formula_unit": 2.0, "magnetisation_T": 0.15, "site_moments_μB": {"U": 1.93, "Se1": -0.08, "Se2": -0.09}, "spin_polarisation_at_fermi_level_percent": 100, "whole_band_gap_of_the_insulating_spin_eV": 2.71, "with_spin_orbit": {"sizes_of_spin_moments_μB": {"U": 1.78}, "net_spin_moment_μB_per_formula_unit": 1.89}, "without_it_on_the_same_k_points": {"sizes_of_spin_moments_μB": {"U": 1.93}, "net_spin_moment_μB_per_formula_unit": 2.0}, "list_of_orders": [{"order": "spins opposed in none of the U–U pairs at 4.19 Å, none at 4.28 Å, all at 7.26 Å and all at 7.47 Å", "energy_meV_per_magnetic_atom": -0.1}, {"order": "parallel spins", "energy_meV_per_magnetic_atom": 0}, {"order": "spins opposed in all of the U–U pairs at 4.19 Å, half at 4.28 Å, half at 7.26 Å and half at 7.47 Å", "energy_meV_per_magnetic_atom": 0.2}, {"order": "spins opposed in half of the U–U pairs at 4.19 Å, 1/4 at 4.28 Å, 1/4 at 7.26 Å and 1/4 at 7.47 Å", "energy_meV_per_magnetic_atom": 0.5}]}, "structure": {"cell": {"a": 8.778, "b": 4.191, "c": 8.796, "beta": 103.34}, "sites": [["K", "2e", 0.2383, 0.25, 0.3184], ["U", "2e", 0.3347, 0.25, 0.8229], ["Se", "2e", 0.6356, 0.25, 0.376], ["Se", "2e", 0.667, 0.25, 0.9527], ["Cl", "2e", 0.0278, 0.25, 0.7396]], "relaxed_in": "r²SCAN+rVV10", "starting_structure": "a calculated one from the Alexandria database"}, "ground_state": {"method": "r²SCAN+rVV10", "program": "dft", "energy_above_hull_meV_per_atom": 49}, "notes_on_the_results": {"notes": ["By their coarse meshes of k-points, the list's energies can be several meV off.", "The magnetic order is undecided, since the lowest states are too close to rank with confidence. The values are for one of them.", "This is the lowest state found from 12 collinear starts. The list's distances and energies, per U, are from rougher runs with fewer k-points, on the structure relaxed from parallel spins. The differences below zero are too small for those runs to tell, and the lowest had no final run. The list leaves out further states, from +5.0 up.", "It is a half-metal, with its gap in the minority spin. r²SCAN puts the filled 5f levels of uranium too high and the empty ones too low, which can close a gap, and then makes its magnetic order and spin polarisation unreliable."]}}